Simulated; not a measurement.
{"formula": "Sr5Zn6", "space_group": "Cmmm", "property": "plasma frequency and Fermi velocity", "method": {"name": "r²SCAN", "program": "The DFT code and BoltzTraP2 26.3.1", "known_error": "In our tests on 28 metals, its plasma frequencies missed the measured ones by 13% in the median and were mostly too high, most of all in the magnets Fe and FeSn, at 1.7 and 2.6 times the measured."}, "notes": ["BoltzTraP2 interpolated the bands from 804 irreducible k-points. The sums over the Fermi surface are at 300 K, without spin–orbit coupling. The plasma frequency is Drude's, unscreened. All electrons are taken to have one mean free path λ, which isn't calculated. Correlations that make electrons heavier are left out."], "structure": {"cell": {"a": 4.59, "b": 31.399, "c": 4.534}, "sites": [["Sr", "2a", 0, 0, 0], ["Sr", "4i", 0, 0.3864, 0], ["Sr", "4j", 0, 0.1954, 0.5], ["Zn", "4i", 0, 0.27, 0], ["Zn", "4j", 0, 0.081, 0.5], ["Zn", "4j", 0, 0.46, 0.5]], "relaxed_in": "r²SCAN", "starting_structure": "a calculated one from the Alexandria database"}, "values": {"plasma_frequency_eV": 3.75, "rms_fermi_velocity_1e5_m_per_s": 4.4, "resistivity_times_mean_free_path_1e-16_ohm_m2": 17.5, "lowest_plasma_frequency_eV": 2.5, "highest_plasma_frequency_eV": 4.53, "resistivity_times_mean_free_path_along_best_axis_1e-16_ohm_m2": 12.6, "resistivity_times_mean_free_path_along_worst_axis_1e-16_ohm_m2": 39.0}, "ground_state": {"method": "r²SCAN", "program": "dft", "energy_above_hull_meV_per_atom": 6, "magnetic_order": "none"}, "notes_on_the_results": {"notes": ["The plasma frequency is 4.53 eV along a, 3.92 along c and 2.50 along b, with a root mean square of 3.75. On their own k-mesh, these sums have 0.83 states per eV and atom at the Fermi level.", "The resistivity times λ is 12.6 × 10⁻¹⁶ Ω m² along a, 15.0 along c and 39.0 along b, with a harmonic mean of 17.5."]}, "run_times": {"this_property": ["r²SCAN single point with band energies, 7 runs (11 atoms, 140 k-points): from 15 s (bands at 144 k-points) to 43 s (bands at 804 k-points) on 16 vCPUs (AMD EPYC), summing to 3.2 min.", "BoltzTraP2, band interpolation and Boltzmann transport, 4 runs (11 atoms, 11 bands): from 4 s (51 irreducible k-points) to 7 s (804 irreducible k-points) on 4 vCPUs (AMD EPYC), summing to 23 s.", "Together these used 53 vCPU-minutes."]}}